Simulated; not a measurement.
{"fragment": "F", "formula": "F", "face": "Mo₃Si(110)", "about": "Part of a network of reactions for the thermal atomic layer deposition of Mo3Si on itself. The slab was cut from the crystal at rev-vdW-DF2's lattice (a = 4.891 Å), and is 6.7 Å thick, with its lowest 44% of atoms held and Si outermost. In rev-vdW-DF2 it had the lowest surface energy of 15 endings of 5 low-index faces that aren't polar, each in its smallest cell, at chemical potentials midway between those of the film's equilibria with its two neighbouring solids. In rev-vdW-DF2's tests of this slab with Cl, CO and an adatom, a finer k-mesh than the energies' moved an energy of adsorption by up to 0.008 eV (0.5%), a wider cell (where the site was the same) by 0.005 eV (0.3%), and more held layers by 0.05 eV (3.1%), where the percentages are of those energies' mean size.", "method": "Plane-wave PAW DFT. rev-vdW-DF2 made the structures and vibrations, from starts that learned potentials proposed, and r²SCAN+rVV10, optB88-vdW and RPBE are single points on those structures. optB88-vdW is close kin to rev-vdW-DF2, so their agreement shows little, and RPBE has no dispersion, so it binds large fragments too weakly. A star marks what is adsorbed. Each fragment is alone in its cell on a clean face, where a film that grows is crowded and rough. Energies are electronic, with no zero-point energy unless they say so. The slab is Mo48Si24, with its lowest 32 atoms held, in a cell of 1.35 nm² by 22.5 Å, with a dipole correction. Its k-mesh is 2×2 shifted for structures and 3×3 shifted for energies, which are extrapolated from a Gaussian smearing of 0.2 eV. Each energy had a search for lower electronic states. rev-vdW-DF2's also tested for a magnet, and the other methods have spin only where it found one. Free molecules and solids were relaxed in rev-vdW-DF2 too, in cells and meshes of their own, and each method has one cutoff for them and the slab. Atoms count as bonded within 1.22 times the sum of their covalent radii plus 0.1 Å, and hollows of different stacking aren't told apart. Wavenumbers are with the slab held still, so by the reduced mass the stretch of a bond to one of its atoms is too low, by up to about half where that atom is much the lighter.", "search": "The learned potential PET-MAD relaxed 32 starts, which were made by docking it at random sites. Another learned potential relaxed 48 more starts. DFT relaxed 2 of the proposed structures.", "known_errors": ["Against 9 binding energies of H, O and small molecules on Ru, Rh and Ir, derived from measurements, the mean absolute error was 0.33 eV (29% of the mean size) in rev-vdW-DF2, 0.49 (43%) in r²SCAN+rVV10, 0.33 (29%) in optB88-vdW and 0.29 (25%) in RPBE. In rev-vdW-DF2, all of them were too strong. RPBE's error is mostly that of NH₃ and two alkanes, which it binds too weakly or not at all. In rev-vdW-DF2, 7 differences between them of over 0.2 eV (0.61 on average) were 25% off, and 100% had the right sign. So rev-vdW-DF2 missed our pass mark (0.2 eV and 25%, with differences under 50% off and 85% right in sign). Trends between faces are barely tested. No measured case had a halogen, a precursor or a large ligand, or was on Mo or a compound.", "A random 75 early fragments were searched again, about three times as hard and from another seed. In rev-vdW-DF2 that found a state over 0.1 eV lower (3% of a mean formation energy) in 6 of them, by at most 0.8 eV. The larger ones among them had had about 50 to 65 starts on PET-MAD, where later ones have 112."], "adsorption_energy_eV": {"reaction": "F(g) → F*", "unpaired_electrons_in_the_gas": 1, "rev-vdW-DF2": -5.09, "r²SCAN+rVV10": -4.92, "optB88-vdW": -5.08, "RPBE": -4.7, "range": "0.39 eV, 8% of their mean size (0.17 eV without RPBE)", "signs": "agree"}, "formation_energy_eV": {"reaction": "HF(g) → F* + 0.5 H2(g)", "rev-vdW-DF2": -1.2, "r²SCAN+rVV10": -1.25, "optB88-vdW": -1.29, "RPBE": -1.01, "range": "0.28 eV, 24% of their mean size (0.09 eV without RPBE)", "signs": "agree"}, "desorption": {"about": "Whole, by detailed balance with an ideal gas, assuming that every collision sticks with no barrier, on 15 sites a nm². It may react sooner. The adsorbate's atoms vibrate harmonically on a rigid slab, with imaginary modes and those under 50 cm⁻¹ raised to that, which understates the entropy of what is loosely bound.", "°C": [200, 300, 400], "rev-vdW-DF2_zero_point_change_on_adsorbing_eV": 0.05, "free_energy_of_adsorption_at_10_Pa_eV": {"rev-vdW-DF2": [-4.09, -3.88, -3.68], "r²SCAN+rVV10": [-3.91, -3.71, -3.5], "optB88-vdW": [-4.08, -3.87, -3.67], "RPBE": [-3.69, -3.48, -3.28]}, "log10_rate_constant_per_s": {"rev-vdW-DF2": [-39.3, -29.9, -23.3], "r²SCAN+rVV10": [-37.4, -28.4, -22.0], "optB88-vdW": [-39.1, -29.8, -23.2], "RPBE": [-35.0, -26.4, -20.4], "range": [4.3, 3.5, 2.9], "range_without_RPBE": [1.9, 1.5, 1.3]}}, "in_rev-vdW-DF2": {"bonded": "F to 1 Si", "bonds_to_the_slab_Å": {"F1–Si(s)": [1.64]}, "bader_charge_e": -0.88, "work_function_eV": {"clean": 4.7, "with_it": 4.95}, "largest_move_of_a_slab_atom_Å": 0.16, "wavenumbers_cm-1": "103 124 590", "poses_and_their_eV_above_it_on_the_structures_mesh": [["F to 1 Si", 0.0], ["F to 1 Mo", 0.52]], "structure_Å": "F1 0.00 0.00 1.74; Si(s) -0.22 -0.31 0.15"}, "run_times": ["a search for a fragment's poses with the learned potential PET-MAD (73 atoms): 41 s on 16 vCPUs (AMD EPYC).", "relaxations with a learned potential, and not DFT (73 atoms): 4 s on one shared H100.", "rev-vdW-DF2 relaxation of a slab, 3 runs (72 to 73 atoms): 31 to 85 s each on 16 vCPUs (AMD EPYC).", "rev-vdW-DF2 single point on a slab, with a search for lower electronic states, 3 runs (72 to 73 atoms): 19 to 324 s each on 16 vCPUs (AMD EPYC).", "r²SCAN+rVV10 single point on a slab, with a search for lower electronic states, 2 runs (72 to 73 atoms): 95 to 167 s each on 16 vCPUs (AMD EPYC).", "optB88-vdW single point on a slab, with a search for lower electronic states, 2 runs (72 to 73 atoms): 30 to 51 s each on 16 vCPUs (AMD EPYC).", "RPBE single point on a slab, with a search for lower electronic states, 2 runs (72 to 73 atoms): 39 to 50 s each on 16 vCPUs (AMD EPYC).", "rev-vdW-DF2 force constants of an adsorbate by finite differences in the DFT code (73 atoms): 84 s on 16 vCPUs (AMD EPYC)."]}